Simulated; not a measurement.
{"formula": "W7Cr", "space_group": "R-3m", "property": "electric field gradients and quadrupole couplings", "method": {"name": "r²SCAN", "program": "dft", "known_error": "In our tests on 74 crystals, 83 quadrupole couplings of various elements lay typically 10% from the measured ones, and within 25% four times in five, though small ones can be far off."}, "notes": ["The gradients are for atoms at rest. Vzz is the tensor's principal value of largest size. A coupling is the size of eQVzz/h, for the isotope's tabulated quadrupole moment Q (Stone, IAEA, INDC(NDS)-0833, 2021). A site's number counts its element's sites in the structure's order.", "Spin–orbit coupling is left out, which can move the gradients at and beside W. In our tests it moved some heavy elements' by next to nothing, and Bi's in Bi₂Se₃ by over half.", "We haven't compared a gradient at W1, W2 and W3 with measurement, so the known error doesn't cover it.", "The remaining notes are on the crystal's structure and ground state.", "r²SCAN puts the magnetic metals Cr, Fe and Co too low in energy beside many of their compounds, so one that has been made can seem unstable, most of all where that element is among its competing phases."], "caution": "Some of these results are doubtful; see the notes after them.", "values": {"sites": {"W1": {"Vzz_1e21_V_per_m2": 3.0, "asymmetry": 0.0}, "W2": {"Vzz_1e21_V_per_m2": 4.2, "asymmetry": 0.33}, "W3": {"Vzz_1e21_V_per_m2": 2.78, "asymmetry": 0.15}, "Cr": {"Vzz_1e21_V_per_m2": 0.84, "asymmetry": 0.0, "Vzz_axis": "along c (along its bonds to Cr and W)", "isotope": "53Cr", "quadrupole_coupling_size_MHz": 3.05, "highest_NQR_line_MHz": 1.53}}}, "structure": {"cell": {"a": 8.861, "c": 10.887}, "sites": [["W", "6c", 0, 0, 0.1271], ["W", "18h", 0.1649, 0.8351, 0.4578], ["W", "18h", 0.1652, 0.8348, 0.7076], ["Cr", "6c", 0, 0, 0.3756]], "relaxed_in": "r²SCAN", "starting_structure": "a calculated one from the Alexandria database"}, "ground_state": {"method": "r²SCAN", "program": "dft", "energy_above_hull_meV_per_atom": 74, "magnetic_order": "none"}, "notes_on_the_results": {"notes": ["By Löwdin's projections, Cr's d orbitals hold 5.17 electrons, and dxy + dx²−y² − (dxz + dyz)/2 − dz² is +0.03, with z along the axis of Vzz. These counts move charge from anions to cations, so they compare only between sites with like neighbours, and to about 0.03 electron. A positive imbalance makes Vzz more positive, but uneven p orbitals, which aren't counted, often outweigh it.", "At W1, W2 and W3, a coarser mesh of k-points may change the gradient by up to a quarter, or by 0.04 × 10²¹ V/m² where it is small."]}, "run_times": {"this_property": ["r²SCAN single point with electric field gradients, 2 runs (16 atoms): 8 s (500 k-points) and 33 s (686 k-points) on 16 vCPUs.", "r²SCAN single point (16 atoms, 500 k-points): 28 s on 16 vCPUs (Intel Xeon).", "Together these used 18 vCPU-minutes."]}}